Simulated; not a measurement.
{"material": "Al(001) on WSi₂(001) (molybdenum disilicide structure)", "family": "metal films on silicides and a germanide", "design": {"metal": "Al(001)", "substrate": "WSi2(001)"}, "interface": "Al(001) on WSi₂(001) (molybdenum disilicide structure)", "metal_structure": "fcc", "model": "A clean film on a clean face, at 0 K. It is strained to a common cell with at least six of its atoms to a layer, and never to a smaller one or a multiple of that, even where the two lattices match, so it usually meets the face at many different sites. The work of adhesion is the work to part them, or twice the metal's surface energy if that is less. The contact angle follows from it by the Young–Dupré equation.", "method": "r²SCAN+rVV10 with PAW at 450 eV, in the DFT code. The learned potential PET-MAD searched for the face's reconstruction and the film's placing, and DFT relaxed the lowest that it found, with the ceramic's lower half held and the film's outer layers rigid. There is no dipole correction. Each material's crystal and surface energy, and an insulator's band edges, were calculated once beforehand, and aren't among this design's timed runs.", "check_against_measurements": {"summary": "No measurement of wetting was found for these crystals, so the values are unchecked. On insulating oxides and halides, the same method's changes were 0.73 J/m² off, against 0.84 for predicting none.", "properties": {}}, "work_of_adhesion_J_per_m2": 2.39, "work_to_part_J_per_m2": 2.6, "work_to_part_before_sides_relax_J_per_m2": 2.78, "work_to_part_by_PET_MAD_J_per_m2": 1.83, "contact_angle_degrees": 0, "metal_surface_energy_J_per_m2": 1.2, "ceramic_surface_energy_mean_of_both_faces_J_per_m2": 2.97, "first_layer_above_highest_ceramic_atom_angstrom": 1.96, "first_layer_to_nearest_ceramic_atom": {"Al–Si": {"least_angstrom": 2.42, "mean_angstrom": 2.5}, "Al–W": {"least_angstrom": 2.91, "mean_angstrom": 3.57}}, "in_the_top_angstrom_of_a_cell_of_the_bare_face": "1 Si", "area_angstrom2": 92.5, "film_principal_strains": [0.0326, -0.0621], "angle_as_laid_between_film_shortest_in_plane_bond_and_face_shortest_repeat_degrees": 33.7, "k_mesh": [3, 3, 1], "crystals": ["WSi₂ is indexed in I4/mmm, with a = 3.205 Å, c = 7.796 Å, as DFT relaxed it. It started from the Crystallography Open Database's entry 1532195, which PET-MAD relaxed first."], "structure_relaxed_by_PET_MAD": {"cell_angstrom": [[-9.616, 0.0, 0.0], [-3.205, -9.616, 0.0], [0.0, 0.0, 29.655]], "elements": ["Si", "Si", "Si", "Si", "Si", "Si", "Si", "Si", "Si", "W", "W", "W", "W", "W", "W", "W", "W", "W", "Si", "Si", "Si", "Si", "Si", "Si", "Si", "Si", "Si", "Si", "Si", "Si", "Si", "Si", "Si", "Si", "Si", "Si", "W", "W", "W", "W", "W", "W", "W", "W", "W", "Si", "Si", "Si", "Si", "Si", "Si", "Si", "Si", "Si", "Si", "Si", "Si", "Si", "Si", "Si", "Si", "Si", "Si", "W", "W", "W", "W", "W", "W", "W", "W", "W", "Si", "Si", "Si", "Si", "Si", "Si", "Si", "Si", "Si", "Al", "Al", "Al", "Al", "Al", "Al", "Al", "Al", "Al", "Al", "Al", "Al", "Al", "Al", "Al", "Al", "Al", "Al", "Al", "Al", "Al", "Al", "Al", "Al", "Al", "Al", "Al", "Al", "Al", "Al", "Al", "Al", "Al", "Al", "Al", "Al", "Al", "Al", "Al", "Al", "Al", "Al", "Al", "Al", "Al", "Al", "Al", "Al"], "positions_angstrom": [[-8.014, -4.808, 5.5], [-8.014, -1.603, 5.5], [-4.808, -4.808, 5.5], [-4.808, -1.603, 5.5], [-8.014, -8.014, 5.5], [-1.603, -4.808, 5.5], [-1.603, -1.603, 5.5], [-4.808, -8.014, 5.5], [-11.219, -8.014, 5.5], [-9.616, -6.411, 6.761], [-9.616, -3.205, 6.761], [-6.411, -6.411, 6.761], [-6.411, -3.205, 6.761], [-9.616, -9.616, 6.761], [-3.206, -6.411, 6.761], [-3.206, -3.205, 6.761], [-6.411, -9.616, 6.761], [-3.206, -9.616, 6.761], [-8.014, -4.808, 8.028], [-8.014, -1.603, 8.028], [-4.808, -4.808, 8.028], [-4.808, -1.603, 8.028], [-8.014, -8.014, 8.028], [-1.603, -4.808, 8.028], [-1.603, -1.603, 8.028], [-4.808, -8.014, 8.028], [-11.219, -8.014, 8.028], [-9.616, -6.411, 9.328], [-9.616, -3.205, 9.328], [-6.411, -6.411, 9.328], [-6.411, -3.205, 9.328], [-9.616, -9.616, 9.328], [-3.205, -6.411, 9.328], [-3.205, -3.205, 9.328], [-6.411, -9.616, 9.328], [-3.205, -9.616, 9.328], [-8.014, -4.808, 10.631], [-8.014, -1.603, 10.631], [-4.808, -4.808, 10.631], [-4.808, -1.603, 10.631], [-8.014, -8.014, 10.631], [-1.603, -4.808, 10.631], [-1.603, -1.603, 10.631], [-4.808, -8.014, 10.631], [-11.219, -8.014, 10.631], [-9.617, -6.409, 11.929], [-9.614, -3.206, 11.927], [-6.408, -6.411, 11.93], [-6.41, -3.205, 11.927], [-9.613, -9.618, 11.929], [-3.205, -6.414, 11.925], [-3.204, -3.206, 11.926], [-6.407, -9.614, 11.925], [-3.204, -9.616, 11.929], [-8.015, -4.806, 13.253], [-8.009, -1.608, 13.253], [-4.813, -4.811, 13.241], [-4.806, -1.608, 13.246], [-8.014, -8.012, 13.238], [-1.602, -4.806, 13.246], [-1.594, -1.601, 13.242], [-4.806, -8.014, 13.251], [-11.214, -8.018, 13.24], [-9.628, -6.412, 14.517], [-9.62, -3.203, 14.562], [-6.411, -6.416, 14.495], [-6.409, -3.207, 14.563], [-6.399, 0.001, 14.517], [-3.21, -6.421, 14.479], [-3.206, -3.206, 14.49], [-3.201, 0.01, 14.48], [0.001, 0.006, 14.494], [-8.023, -4.828, 15.815], [-8.004, -1.586, 15.816], [-4.754, -4.815, 15.809], [-4.789, -1.569, 15.826], [-8.02, -7.996, 15.807], [-1.614, -4.843, 15.828], [-1.652, -1.591, 15.81], [-4.811, -8.014, 15.881], [-11.208, -8.039, 15.814], [-19.132, -12.988, 17.44], [-16.911, -11.606, 18.204], [-14.653, -10.066, 18.063], [-19.446, -17.302, 17.974], [-17.472, -15.496, 18.094], [-15.226, -13.945, 18.173], [-12.947, -12.63, 17.444], [-20.714, -10.762, 18.27], [-18.516, -9.217, 17.934], [-15.868, -17.89, 17.968], [-13.616, -16.331, 17.914], [-21.006, -14.828, 18.274], [-20.863, -12.787, 20.042], [-18.747, -11.177, 20.116], [-16.607, -9.567, 20.029], [-21.381, -16.849, 20.044], [-19.226, -15.216, 20.152], [-17.169, -13.562, 20.099], [-14.945, -11.998, 20.092], [-12.896, -10.345, 20.133], [-10.742, -8.717, 20.046], [-17.658, -17.59, 20.116], [-15.505, -15.99, 20.022], [-13.376, -14.379, 20.095], [-18.995, -13.177, 22.161], [-16.858, -11.574, 22.161], [-14.721, -9.972, 22.161], [-19.529, -17.184, 22.161], [-17.392, -15.581, 22.161], [-15.255, -13.979, 22.161], [-13.118, -12.376, 22.161], [-20.598, -10.773, 22.161], [-18.46, -9.17, 22.161], [-15.789, -17.985, 22.161], [-13.652, -16.383, 22.161], [-21.132, -14.78, 22.161], [-20.865, -12.776, 24.155], [-18.728, -11.174, 24.155], [-16.591, -9.571, 24.155], [-21.399, -16.783, 24.155], [-19.262, -15.181, 24.155], [-17.125, -13.578, 24.155], [-14.988, -11.975, 24.155], [-12.851, -10.372, 24.155], [-10.714, -8.77, 24.155], [-17.659, -17.585, 24.155], [-15.522, -15.982, 24.155], [-13.385, -14.379, 24.155]]}, "structure_relaxed_by_DFT": {"cell_angstrom": [[-9.616, 0.0, 0.0], [-3.205, -9.616, 0.0], [0.0, 0.0, 29.655]], "elements": ["Si", "Si", "Si", "Si", "Si", "Si", "Si", "Si", "Si", "W", "W", "W", "W", "W", "W", "W", "W", "W", "Si", "Si", "Si", "Si", "Si", "Si", "Si", "Si", "Si", "Si", "Si", "Si", "Si", "Si", "Si", "Si", "Si", "Si", "W", "W", "W", "W", "W", "W", "W", "W", "W", "Si", "Si", "Si", "Si", "Si", "Si", "Si", "Si", "Si", "Si", "Si", "Si", "Si", "Si", "Si", "Si", "Si", "Si", "W", "W", "W", "W", "W", "W", "W", "W", "W", "Si", "Si", "Si", "Si", "Si", "Si", "Si", "Si", "Si", "Al", "Al", "Al", "Al", "Al", "Al", "Al", "Al", "Al", "Al", "Al", "Al", "Al", "Al", "Al", "Al", "Al", "Al", "Al", "Al", "Al", "Al", "Al", "Al", "Al", "Al", "Al", "Al", "Al", "Al", "Al", "Al", "Al", "Al", "Al", "Al", "Al", "Al", "Al", "Al", "Al", "Al", "Al", "Al", "Al", "Al", "Al", "Al"], "positions_angstrom": [[-8.014, -4.808, 5.5], [-8.014, -1.603, 5.5], [-4.808, -4.808, 5.5], [-4.808, -1.603, 5.5], [-8.014, -8.014, 5.5], [-1.603, -4.808, 5.5], [-1.603, -1.603, 5.5], [-4.808, -8.014, 5.5], [-11.219, -8.014, 5.5], [-9.616, -6.411, 6.761], [-9.616, -3.205, 6.761], [-6.411, -6.411, 6.761], [-6.411, -3.205, 6.761], [-9.616, -9.616, 6.761], [-3.206, -6.411, 6.761], [-3.206, -3.205, 6.761], [-6.411, -9.616, 6.761], [-3.206, -9.616, 6.761], [-8.014, -4.808, 8.028], [-8.014, -1.603, 8.028], [-4.808, -4.808, 8.028], [-4.808, -1.603, 8.028], [-8.014, -8.014, 8.028], [-1.603, -4.808, 8.028], [-1.603, -1.603, 8.028], [-4.808, -8.014, 8.028], [-11.219, -8.014, 8.028], [-9.616, -6.411, 9.328], [-9.616, -3.205, 9.328], [-6.411, -6.411, 9.328], [-6.411, -3.205, 9.328], [-9.616, -9.616, 9.328], [-3.205, -6.411, 9.328], [-3.205, -3.205, 9.328], [-6.411, -9.616, 9.328], [-3.205, -9.616, 9.328], [-8.014, -4.808, 10.631], [-8.014, -1.603, 10.631], [-4.808, -4.808, 10.631], [-4.808, -1.603, 10.631], [-8.014, -8.014, 10.631], [-1.603, -4.808, 10.631], [-1.603, -1.603, 10.631], [-4.808, -8.014, 10.631], [-11.219, -8.014, 10.631], [-9.618, -6.412, 11.934], [-9.618, -3.207, 11.933], [-6.408, -6.412, 11.936], [-6.41, -3.203, 11.933], [-9.616, -9.614, 11.934], [-3.208, -6.416, 11.934], [-3.205, -3.205, 11.932], [-6.408, -9.611, 11.933], [-3.208, -9.614, 11.936], [-8.012, -4.812, 13.241], [-8.015, -1.596, 13.241], [-4.809, -4.818, 13.235], [-4.794, -1.604, 13.235], [-8.008, -8.012, 13.232], [-1.618, -4.807, 13.235], [-1.6, -1.593, 13.235], [-4.808, -8.013, 13.251], [-11.225, -8.014, 13.235], [-9.634, -6.411, 14.529], [-9.625, -3.207, 14.557], [-6.41, -6.412, 14.502], [-6.402, -3.202, 14.562], [-6.393, 0.003, 14.53], [-3.215, -6.42, 14.488], [-3.205, -3.206, 14.49], [-3.195, 0.01, 14.487], [-0.0, 0.004, 14.501], [-8.012, -4.792, 15.786], [-8.018, -1.618, 15.786], [-4.763, -4.78, 15.782], [-4.815, -1.586, 15.794], [-8.039, -7.965, 15.76], [-1.594, -4.816, 15.792], [-1.651, -1.626, 15.78], [-4.817, -8.008, 15.892], [-11.185, -8.066, 15.773], [-19.089, -12.98, 17.462], [-16.833, -11.577, 18.069], [-14.638, -9.99, 17.91], [-19.513, -17.298, 17.834], [-17.472, -15.582, 17.941], [-15.3, -13.964, 18.029], [-12.998, -12.622, 17.466], [-20.754, -10.762, 18.158], [-18.563, -9.3, 17.691], [-15.797, -17.89, 17.825], [-13.562, -16.258, 17.688], [-20.969, -14.818, 18.165], [-20.865, -12.784, 19.921], [-18.747, -11.176, 19.928], [-16.631, -9.553, 19.888], [-21.388, -16.843, 19.892], [-19.211, -15.218, 20.012], [-17.183, -13.552, 19.932], [-14.926, -12.012, 19.927], [-12.905, -10.341, 20.001], [-10.726, -8.727, 19.894], [-17.656, -17.591, 19.952], [-15.478, -16.005, 19.877], [-13.374, -14.384, 19.918], [-18.994, -13.182, 21.987], [-16.857, -11.58, 21.987], [-14.72, -9.977, 21.987], [-19.528, -17.189, 21.987], [-17.391, -15.586, 21.987], [-15.254, -13.984, 21.987], [-13.117, -12.381, 21.987], [-20.597, -10.778, 21.987], [-18.46, -9.176, 21.987], [-15.788, -17.99, 21.987], [-13.652, -16.388, 21.987], [-21.131, -14.785, 21.987], [-20.864, -12.782, 23.982], [-18.727, -11.179, 23.982], [-16.59, -9.576, 23.982], [-21.398, -16.788, 23.982], [-19.261, -15.186, 23.982], [-17.124, -13.583, 23.982], [-14.987, -11.98, 23.982], [-12.85, -10.378, 23.982], [-10.713, -8.775, 23.982], [-17.658, -17.59, 23.982], [-15.522, -15.987, 23.982], [-13.384, -14.384, 23.982]]}, "work_of_adhesion_is_capped": "The calculated work to part is larger than the metal's own work of cohesion, so the work of adhesion is the latter. The work to part is the interface's, and a margin of under about 0.1 J/m² doesn't settle which would break first.", "run_times": ["search of a film's placings with PET-MAD (129 atoms): 113 s on 16 vCPUs (Intel Xeon).", "r²SCAN+rVV10 relaxation of a slab, 5 runs (48 to 129 atoms): 20 to 217 s each on 16 vCPUs (AMD EPYC, Intel Xeon)."]}